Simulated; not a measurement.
{"material": "GaN with Mg on 8.33% of the cation sites and Ge on 8.33% of the cation sites, stress-free", "series": ["GaN with 4 Mg on cation sites and 4 X on cation sites, in a cell of 48 formula units, stress-free: the element X changes", "GaN with 4 X on cation sites and 4 Ge on cation sites, in a cell of 48 formula units, stress-free: the element X changes", "GaN with n Mg on cation sites and n Ge on cation sites, in a cell of 48 formula units, stress-free: the number n changes"], "method": "Plane-wave PAW DFT in our DFT code, with static nuclei, in a neutral periodic cell of 48 formula units, Ga40Mg4Ge4N48. Structures were searched with the learned potential PET-MAD, which also proposed the steps, and relaxed on r²SCAN+rVV10's forces at the k-point (¼, ¼, ¼). Values in r²SCAN, PBEsol and LDA are each relaxed again in that functional, on its own lattice, and HSE06's are single points on the r²SCAN+rVV10 structures. Energies, gaps and charges are taken on four k-points that include Γ, after a search for lower electronic states, which also tries spin in the main method, and in the others if the gap is narrow. A gap is between the last filled and the first empty level there, a defect's included. The smooth cutoff is centred at 570 eV, or 510 eV in HSE06. The cell's size and c/a are free, and it keeps its hexagonal shape. The cations are in one fixed quasi-random arrangement. Coordinations are Hoppe's effective ones, with their weighted bond lengths. The dopants' and vacancies' sites aren't searched again in the reversed state, so it can differ in energy. Uniform reversal is a climbing elastic band on which the columns of atoms along c are held in step. The atoms are otherwise free. A barrier is its top over the starting state. That top wasn't tested for a second unstable direction, so a lower way may lie beside it. The polarisation is half the charge that a reversal moves along c, by Berry phases. Those phases, and the images' and the reversed state's energies, are at (¼, ¼, ¼). The steepest slope is the field along c at which the band's own path would run downhill throughout. Nothing is relaxed in a field, so it only estimates the intrinsic coercive field. Real films switch by nuclei and moving walls, at lower fields. The free path holds no atoms, and its barrier depends on the cell's size. It was searched with PET-MAD, on which its way between the saddles rests. The other methods have only the saddle that is highest in the main one.", "known_errors": ["The checks against measurements give mean differences, for r²SCAN+rVV10 unless another method is named. Our marks were set beforehand. A value's is in brackets, and changes between compositions or stresses have to be within 50% of their size, with 80% going the right way.", "The polarisation, against the remanent one of AlScN, AlBN, AlYN, AlGdN, GaScN and ZnMgO films: 7% off on 15 values (mark 10%); the changes are 37% off; 6 of 6 go the right way. This met our marks.", "The steepest slope of a uniform reversal's energy against its polarisation, in stress-free cells, against alloy films' coercive fields: 4.0 times as large on 9 values (mark 50%). This missed our marks. In clamped AlScN it's 6 times. Films switch by nuclei and moving walls.", "That slope's relative changes, against those of coercive fields: the changes are 39% off; 12 of 14 go the right way. This met our marks.", "Barriers have no measured values. Other dopants weren't checked, nor the effects of vacancies.", "VASP's r²SCAN+rVV10 differs by 1% on 6 barriers (of 228 meV per formula unit on average).", "In undoped crystals, on 24 barriers (of 409 meV per formula unit on average), the differences from the RPA are 3% for r²SCAN+rVV10, 4% for r²SCAN, 8% for PBEsol, 4% for LDA and 2% for HSE06.", "The free path is searched twice, the second time harder, and the lower sound one is kept. ", "Our DFT code warns that the Berry phases' mesh is coarse, but 2×2×4 k-points changed 7 polarisations by 0.2% at most.", "Another quasi-random arrangement of the dopants changed 12 uniform barriers by 4% on average, and 19 meV per formula unit at most."], "starting_state": {"r²SCAN+rVV10": {"a_A": 3.186, "c_A": 5.183, "c_over_a": 1.627, "mean_u": 0.3773, "least_and_most_buckling_of_a_column_A": [0.58, 0.68], "volume_per_cation_site_A3": 22.79, "by_element": {"Ga": {"coordination": 3.9, "bond_A": 1.942, "bader_charge_e": 1.66}, "Mg": {"coordination": 4.0, "bond_A": 2.035, "bader_charge_e": 1.7}, "Ge": {"coordination": 4.0, "bond_A": 1.883, "bader_charge_e": 2.06}, "N": {"coordination": 3.9, "bond_A": 1.943, "bader_charge_e": -1.7}}}, "gap_eV": {"r²SCAN+rVV10": 1.98, "HSE06": 2.88}}, "uniform_reversal": {"by the layered hexagonal structure": {"motion": "Each buckled layer flattens, and buckles the other way.", "barrier_meV_per_formula_unit": {"r²SCAN+rVV10": 434.2, "r²SCAN": 441.9, "PBEsol": 411.7, "LDA": 425.9, "HSE06": 437.8}, "polarisation_uC_per_cm2": {"r²SCAN+rVV10": 133.4, "r²SCAN": 132.7, "PBEsol": 132.9, "LDA": 135.7}, "steepest_slope_as_a_field_there_and_back_MV_per_cm": {"r²SCAN+rVV10": [40.9, 40.6], "r²SCAN": [40.3, 40.3], "PBEsol": [39.1, 38.9], "LDA": [40.4, 40.1]}, "reversed_state's_energy_meV_per_formula_unit": {"r²SCAN+rVV10": 1.9, "r²SCAN": 2.0, "PBEsol": 1.9, "LDA": 1.9}, "r²SCAN+rVV10": {"anions'_mean_travel_against_the_cations_A": 1.272, "effective_charge_of_an_anion_over_that_travel_e": -2.98, "images": {"charge_switched_uC_per_cm2": [0.0, 6.7, 17.3, 34.6, 60.4, 94.2, 132.5, 172.5, 207.3, 232.9, 249.8, 260.2, 266.8], "energy_meV_per_formula_unit": [0.0, 23.9, 85.6, 177.0, 289.5, 392.7, 434.9, 390.0, 284.1, 173.6, 85.0, 25.0, 1.9], "largest_force_left_eV_per_A": 0.03}}, "top": {"r²SCAN+rVV10": {"a_A": 3.321, "c_A": 4.632, "c_over_a": 1.395, "mean_u": 0.4997, "least_and_most_buckling_of_a_column_A": [0.0, 0.01], "volume_per_cation_site_A3": 22.12, "by_element": {"Ga": {"coordination": 3.7, "bond_A": 1.95, "bader_charge_e": 1.7}, "Mg": {"coordination": 4.1, "bond_A": 2.062, "bader_charge_e": 1.71}, "Ge": {"coordination": 4.1, "bond_A": 1.914, "bader_charge_e": 2.11}, "N": {"coordination": 3.7, "bond_A": 1.952, "bader_charge_e": -1.74}}}, "gap_eV": {"r²SCAN+rVV10": 1.65, "HSE06": 2.48}}}}, "lowest_free_path_found": {"search": "PET-MAD relaxed 10 paths, towards 1 reversed state. The one that was kept, by its r²SCAN+rVV10 top, began as the route by the layered hexagonal structure, taken by single columns. It has 20 high summits in PET-MAD, of which r²SCAN+rVV10 refined 1.", "barrier_meV_per_formula_unit": {"r²SCAN+rVV10": 111.0, "r²SCAN": 105.3, "PBEsol": 104.0, "LDA": 110.9, "HSE06": 101.9}, "r²SCAN+rVV10": {"barrier_eV_per_cell": 5.33, "barrier_over_the_lowest_uniform_one": 0.26, "columns_at_the_top": {"under a fifth of the way": 13, "on their way": 1, "over four fifths of the way": 10}}, "top": {"r²SCAN+rVV10": {"a_A": 3.201, "c_A": 5.258, "c_over_a": 1.643, "mean_u": 0.4829, "least_and_most_buckling_of_a_column_A": [-0.7, 0.7], "volume_per_cation_site_A3": 23.32, "by_element": {"Ga": {"coordination": 3.9, "bond_A": 1.938, "bader_charge_e": 1.67}, "Mg": {"coordination": 3.9, "bond_A": 2.034, "bader_charge_e": 1.7}, "Ge": {"coordination": 4.0, "bond_A": 1.882, "bader_charge_e": 2.06}, "N": {"coordination": 3.9, "bond_A": 1.939, "bader_charge_e": -1.7}}}, "gap_eV": {"r²SCAN+rVV10": 1.93, "HSE06": 2.8}}}, "changes": {"from": "GaN, stress-free", "the barrier to uniform reversal by the layered hexagonal structure, in meV per formula unit": {"r²SCAN+rVV10": -56.0, "r²SCAN": -53.5, "PBEsol": -56.4, "LDA": -61.1, "HSE06": -51.9, "methods_agree_on_the_sign": "yes"}, "the barrier on the lowest free path found, in meV per formula unit": {"r²SCAN+rVV10": -15.2, "r²SCAN": -14.7, "PBEsol": -14.5, "LDA": -15.7, "HSE06": -14.5, "methods_agree_on_the_sign": "yes"}, "the polarisation that reverses by the layered hexagonal structure, in μC/cm²": {"r²SCAN+rVV10": -0.8, "r²SCAN": -0.8, "PBEsol": -0.8, "LDA": -0.9, "methods_agree_on_the_sign": "yes"}}, "r²SCAN+rVV10_structure_at_the_top_by_the_layered_hexagonal_structure": {"cell_A": [[9.964, 0.0, 0.0], [0.0, 11.505, 0.0], [0.0, 0.0, 9.263]], "fractional_positions": {"Ga": "0.0036 0.9990 0.9733; 0.1690 0.2463 0.9715; 0.0007 0.1677 0.2198; 0.1691 0.4165 0.2146; 0.9970 0.9989 0.4657; 0.1672 0.2516 0.4671; 0.9990 0.1668 0.7189; 0.1620 0.4114 0.7233; 0.0017 0.5003 0.9690; 0.1661 0.7532 0.9576; 0.0019 0.6656 0.2202; 0.1690 0.9161 0.2303; 0.0001 0.5004 0.4696; 0.1646 0.7483 0.4819; 0.9983 0.6670 0.7192; 0.1641 0.9203 0.7091; 0.3322 0.9984 0.9722; 0.4968 0.2512 0.9587; 0.3358 0.1665 0.2301; 0.4973 0.4173 0.2146; 0.5007 0.2521 0.4798; 0.3329 0.1619 0.7090; 0.3323 0.4998 0.9456; 0.4990 0.7501 0.9565; 0.4998 0.9160 0.2197; 0.5032 0.7489 0.4828; 0.5026 0.9196 0.7195; 0.8335 0.2514 0.9687; 0.6621 0.1686 0.2093; 0.6675 0.9994 0.4668; 0.8306 0.2473 0.4694; 0.6662 0.1639 0.7290; 0.8357 0.4166 0.7190; 0.6659 0.5005 0.9569; 0.8370 0.7496 0.9715; 0.8312 0.9193 0.2091; 0.6659 0.5008 0.4814; 0.8344 0.7536 0.4675; 0.6739 0.6705 0.7201; 0.8340 0.9191 0.7301", "Mg": "0.3353 0.9984 0.4669; 0.5015 0.4145 0.7233; 0.3319 0.6705 0.7250; 0.6648 0.0000 0.9722", "Ge": "0.3334 0.6633 0.2145; 0.3327 0.5008 0.4926; 0.8326 0.4170 0.2198; 0.6661 0.6643 0.2192", "N": "0.9999 0.0002 0.2200; 0.1677 0.2514 0.2195; 0.9994 0.1683 0.4647; 0.1701 0.4213 0.4651; 0.9986 0.0030 0.7186; 0.1647 0.2476 0.7188; 0.9992 0.1673 0.9735; 0.1677 0.4161 0.9711; 0.9967 0.4966 0.2209; 0.1734 0.7451 0.2204; 0.9981 0.6651 0.4628; 0.1588 0.9113 0.4647; 0.9987 0.4994 0.7177; 0.1578 0.7543 0.7193; 0.0024 0.6648 0.9761; 0.1665 0.9161 0.9746; 0.3338 0.0004 0.2187; 0.4986 0.2540 0.2208; 0.3330 0.1746 0.4696; 0.4961 0.4230 0.4675; 0.3326 0.9964 0.7207; 0.5001 0.2421 0.7179; 0.3335 0.1657 0.9693; 0.4979 0.4204 0.9699; 0.3326 0.5037 0.2293; 0.4986 0.7409 0.2202; 0.3341 0.6621 0.4604; 0.5080 0.9098 0.4636; 0.3227 0.4969 0.7088; 0.5107 0.7507 0.7197; 0.3319 0.6640 0.9786; 0.4927 0.9107 0.9751; 0.6662 0.0019 0.2204; 0.8324 0.2556 0.2190; 0.6657 0.1676 0.4659; 0.8321 0.4164 0.4524; 0.6693 0.0000 0.7176; 0.8331 0.2530 0.7190; 0.6663 0.1763 0.9715; 0.8339 0.4197 0.9860; 0.6694 0.5002 0.2196; 0.8293 0.7474 0.2189; 0.6692 0.6650 0.4495; 0.8331 0.9166 0.4669; 0.6770 0.5060 0.7193; 0.8355 0.7513 0.7198; 0.6670 0.6661 0.9892; 0.8413 0.9126 0.9715"}}, "run_times": ["one route's r²SCAN+rVV10 relaxations and elastic bands in our DFT code, with starts and steps from PET-MAD (96 atoms): 773 s on 8 vCPUs (AMD EPYC 9755).", "a search for paths with PET-MAD, and its r²SCAN+rVV10 saddles in our DFT code, 2 runs (96 atoms): 2,793 to 6,474 s each on 16 vCPUs (AMD EPYC 9755).", "r²SCAN+rVV10 single points in our DFT code, with a search for lower electronic states and Bader charges (96 atoms): 648 s on 8 vCPUs (AMD EPYC 9755).", "the phases, bands and saddle relaxed again in r²SCAN, in our DFT code, with steps from PET-MAD (96 atoms): 795 s on 8 vCPUs (AMD EPYC 9755).", "r²SCAN single points in our DFT code, with a search for lower electronic states (96 atoms): 173 s on 8 vCPUs (AMD EPYC 9755).", "the phases, bands and saddle relaxed again in PBEsol, in our DFT code, with steps from PET-MAD (96 atoms): 521 s on 8 vCPUs (AMD EPYC 9755).", "PBEsol single points in our DFT code, with a search for lower electronic states (96 atoms): 91 s on 8 vCPUs (AMD EPYC 9755).", "the phases, bands and saddle relaxed again in LDA, in our DFT code, with steps from PET-MAD (96 atoms): 353 s on 8 vCPUs (AMD EPYC 9755).", "LDA single points in our DFT code, with a search for lower electronic states (96 atoms): 104 s on 8 vCPUs (AMD EPYC 9755).", "HSE06 single points in our DFT code, with a search for lower electronic states (96 atoms): 56 s on one H100.", "r²SCAN+rVV10 single points in our DFT code, with a search for lower electronic states and Berry phases (96 atoms): 190 s on 8 vCPUs (AMD EPYC 9755).", "r²SCAN single points in our DFT code, with a search for lower electronic states and Berry phases (96 atoms): 251 s on 8 vCPUs (AMD EPYC 9755).", "PBEsol single points in our DFT code, with a search for lower electronic states and Berry phases (96 atoms): 196 s on 8 vCPUs (AMD EPYC 9755).", "LDA single points in our DFT code, with a search for lower electronic states and Berry phases (96 atoms): 177 s on 8 vCPUs (AMD EPYC 9755)."]}